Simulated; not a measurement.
{"formula": "NiRh", "space_group": "C2/m", "property": "relaxed structure and formation energy", "method": {"name": "r²SCAN", "program": "dft", "known_error": "On magnetic metals in our tests, it missed measured formation enthalpies by 0.08 eV per atom and volumes by 2% on average. Its competing phases and elements may have used any of our builds. Put on one zero, their energies agreed within 0.13 meV per atom in nine of ten, but about one magnetic run in fifty ended in another state."}, "notes": ["A learned potential took the relaxation's first steps, and DFT finished it. No distortion of lower symmetry was looked for, except any that an order of spins or orbitals brings, so the crystal may be unstable against one.", "The hull is built from a list of measured and predicted phases of these elements, in the same method. Most of those were relaxed by a learned potential and then loosely by DFT, which in a few left the potential's cell as it was.", "In our tests the cohesive energies of 22 transition metals missed by 0.4 eV per atom on average, and a compound carries its elements' errors in proportion.", "The states at the Fermi level are averaged over about 0.1 eV.", "The formation energy is relative to ferromagnetic fcc Ni and fcc Rh.", "The calculation leaves out spin–orbit coupling, which is strong on Rh, and can change or remove the moments, and with them the order and any gap.", "r²SCAN can give a metal moments that are too large, or that the real one lacks, and can choose the wrong order."], "structure": {"cell": {"a": 8.644, "b": 2.622, "c": 4.457, "beta": 100.55}, "sites": [["Ni", "4i", 0.1275, 0, 0.3781], ["Rh", "4i", 0.377, 0, 0.1339]], "relaxed_in": "r²SCAN", "before_relaxation": {"source": "a calculated one from the Alexandria database", "space_group": "C2/m", "cell": {"a": 8.706, "b": 2.677, "c": 4.434, "beta": 101.17}, "sites": [["Ni", "4i", 0.1273, 0, 0.3799], ["Rh", "4i", 0.3769, 0, 0.1278]]}}, "values": {"formation_energy_eV_per_atom": 0.032, "energy_above_hull_meV_per_atom": 33, "cohesive_energy_eV_per_atom": 5.01, "band_gap_eV": 0.0, "states_at_fermi_level_per_eV_per_atom": 1.21, "unenhanced_sommerfeld_coefficient_mJ_per_K2_per_mol_of_atoms": 2.85, "density_g_per_cm3": 10.81, "volume_Å3_per_atom": 12.42, "magnetic_order": "ferromagnetic", "kind_of_order_is_decided_in_this_method": true, "net_moment_μB_per_formula_unit": 1.67, "dimensions_of_bonding": 3, "is_polar": false, "nearest_neighbours_Å": {"Ni–Rh": 2.55}, "neighbours": {"Ni": "7 Rh (2 at 2.55, 3 at 2.59 and 2 at 2.63 Å) and 5 Ni (2 at 2.56, 2 at 2.62 and 1 at 2.63 Å) [cuboctahedron]", "Rh": "7 Ni (2 at 2.55, 3 at 2.59 and 2 at 2.63 Å) and 5 Rh (3 at 2.62 and 2 at 2.65 Å) [cuboctahedron]"}, "lowest_mixture_of_other_formulas": [{"formula": "Ni4Rh", "space_group": "I4/m", "share_of_atoms": 0.625, "formation_energy_eV_per_atom": -0.002, "structure_is_from": "Alexandria"}, {"formula": "Rh", "share_of_atoms": 0.375}], "energy_above_that_mixture_meV_per_atom": 33}, "notes_on_the_results": {"notes": ["Another structure of this formula, one from Alexandria in space group I4_1/amd, lies 4 meV per atom below the crystal, which counts as a tie, and has nearly the same volume."]}, "run_times": {"relaxation_and_ground_state": ["The learned potential PET-OMat, first guess at the structure, which DFT may not use (4 atoms): 10 s on 4 vCPUs (AMD EPYC).", "r²SCAN single point, 18 runs: from 8 s (4 atoms, 192 k-points, spin-polarised) to 33 s (8 atoms, 320 k-points, spin-polarised, light settings) on 4 vCPUs (Intel Xeon), summing to 6.6 min.", "r²SCAN single point, 9 runs (8 atoms, spin-polarised): from 7 s (320 k-points, light settings) to 51 s (2,160 k-points) on 16 vCPUs, summing to 2.4 min.", "r²SCAN relaxation, 6 runs (spin-polarised): from 21 s (8 atoms, 450 k-points, 5 steps) to 73 s (8 atoms, 2,160 k-points, 4 steps) on 16 vCPUs, summing to 3.6 min.", "r²SCAN relaxation (4 atoms, 784 k-points, 6 steps): 27 s on 4 vCPUs (Intel Xeon).", "r²SCAN single point with band energies, 2 runs (4 atoms, 4,320 k-points, bands at 574 k-points, spin-polarised): 16 to 35 s each on 16 vCPUs.", "Together these used 2.3 vCPU-hours."]}}